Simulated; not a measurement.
{"formula": "Cs2KInBi2", "space_group": "Ibam", "property": "electric field gradients and quadrupole couplings", "method": {"name": "r²SCAN+rVV10", "program": "dft", "known_error": "In our tests on 74 crystals, 83 quadrupole couplings of various elements lay typically 10% from the measured ones, and within 25% four times in five, though small ones can be far off."}, "notes": ["The gradients are for atoms at rest. Vzz is the tensor's principal value of largest size. A coupling is the size of eQVzz/h, for the isotope's tabulated quadrupole moment Q (Stone, IAEA, INDC(NDS)-0833, 2021, and for Bi arXiv:2503.19488). The gradients are calculated with harder PAW data than usual, which can change the gradients at elements other than Bi by about a tenth.", "Spin–orbit coupling is left out, which can move the gradients at and beside In and Bi. In our tests it moved some heavy elements' by next to nothing, and Bi's in Bi₂Se₃ by over half.", "The remaining notes are on the crystal's structure and ground state.", "The ground state's two gaps alone don't show whether spin–orbit coupling has inverted the bands.", "Without spin–orbit coupling, the gap in r²SCAN+rVV10 of a compound of Pb, Bi or Po can be far wider than the real one, as it is in PbTe and Bi₂Te₃.", "With spin–orbit coupling a gap in r²SCAN+rVV10 is usually too narrow, unless the bands are inverted, so it needn't be nearer the real one than the gap without."], "values": {"sites": {"Cs": {"Vzz_1e21_V_per_m2": -6.71, "asymmetry": 0.33, "isotope": "133Cs", "quadrupole_coupling_size_MHz": 0.556, "highest_NQR_line_MHz": 0.118}, "K": {"Vzz_1e21_V_per_m2": 2.03, "asymmetry": 0.72, "isotope": "39K", "quadrupole_coupling_size_MHz": 2.96, "highest_NQR_line_MHz": 1.6}, "In": {"Vzz_1e21_V_per_m2": 1.28, "asymmetry": 0.51, "isotope": "115In", "quadrupole_coupling_size_MHz": 23.8, "highest_NQR_line_MHz": 3.89}, "Bi": {"Vzz_1e21_V_per_m2": -60.9, "asymmetry": 0.09, "Vzz_axis": "at 87° to its shortest bond (to In)", "isotope": "209Bi", "quadrupole_coupling_size_MHz": 621, "highest_NQR_line_MHz": 104}}}, "structure": {"cell": {"a": 8.065, "b": 17.031, "c": 7.708}, "sites": [["Cs", "8j", 0.2529, 0.3309, 0], ["K", "4a", 0, 0, 0.25], ["In", "4b", 0.5, 0, 0.25], ["Bi", "8j", 0.1985, 0.5979, 0]], "relaxed_in": "r²SCAN+rVV10", "starting_structure": "a calculated one from the Alexandria database"}, "ground_state": {"method": "r²SCAN+rVV10", "program": "dft", "energy_above_hull_meV_per_atom": 0, "magnetic_order": "none"}, "notes_on_the_results": {"notes": ["Among the atoms of Bi, Vzz lies along 2 different directions.", "By Löwdin's projections, Bi's p orbital along the axis of Vzz holds 1.52 electrons, and the two across it 1.17 each on average. These counts move charge from anions to cations, so they compare only between sites with like neighbours, and to about 0.03 electron. In our tests such counts followed large changes of a gradient, but not always those of about 10%."]}, "run_times": {"this_property": ["r²SCAN+rVV10 single point with electric field gradients (12 atoms, 75 k-points, 800 eV cutoff): 2.3 min on 4 vCPUs (Intel Xeon).", "r²SCAN+rVV10 single point (12 atoms, 75 k-points): 81 s on 4 vCPUs (Intel Xeon).", "Together these used 15 vCPU-minutes."]}}